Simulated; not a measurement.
{"formula": "Y3Rh4Zn", "space_group": "P4/mmm", "property": "orbital make-up of the electronic states", "method": {"name": "r²SCAN, with Löwdin's projections of the states", "program": "our DFT code", "known_error": "In our tests on 61 crystals, our DFT code and VASP agreed within 0.05 eV on a centre and 1 point on a share nine times in ten, but another choice of orbitals often changes a share by 10 to 60% of itself, and typically moves a centre by 0.1 eV, or by 0.3 for an early metal's d and 0.7 for a metal's p."}, "notes": ["Our DFT code projects the states on free atoms' orbitals, made orthogonal by Löwdin's method, and our own script averages over energy, so counts and shares are approximate.", "A shell's centre is the mean energy of the middle 80% of its filled states, over all its element's atoms, and its marks are the means around their 10% and 90% points. Its count includes its share of the bonds, so a formally empty shell has one too.", "In our tests against measurement (in arXiv:1505.05245 and arXiv:2007.11150), r²SCAN put the d states of Zn and Cd 1.6 to 3.2 eV too high.", "Energies are from the Fermi level, and states are counted down to −12 eV, or −17 for Y 4d and Zn 3d. A shell may have gaps between its marks, so its centre is a mean and needn't be a level. Weight in a distant band can pull a mark far out, and the centre too.", "Densities of states are of both spins, and are converged to about 5%, except beside narrow peaks and in dips. Those at the Fermi level are averaged over about 0.1 eV, so beside a steep edge they take in its tail.", "The rest of the states lies in shells that aren't named, such as most elements' outer s, or in no orbital, as between the atoms. Most metals' empty p shells aren't projected on, so their neighbours' counts and shares take in part of that weight.", "The d shell of Y is wide enough to take in part of the neighbours' states, so its weight in the filled states and at the Fermi level can be too high."], "structure": {"cell": {"a": 3.339, "c": 13.055}, "sites": [["Y", "1a", 0, 0, 0], ["Y", "2g", 0, 0, 0.2673], ["Rh", "2h", 0.5, 0.5, 0.1322], ["Rh", "2h", 0.5, 0.5, 0.3964], ["Zn", "1b", 0, 0, 0.5]], "relaxed_in": "r²SCAN", "starting_structure": "a calculated one from the Alexandria database"}, "values": {"filled_shells": {"Y 4d": {"electrons_per_atom": 2.0, "centre_eV": -2.49, "lower_mark_eV": -3.8, "upper_mark_eV": -0.7}, "Rh 4d": {"electrons_per_atom": 8.5, "centre_eV": -2.34, "lower_mark_eV": -3.5, "upper_mark_eV": -1.1}, "Zn 3d": {"electrons_per_atom": 10.0, "centre_eV": -7.05, "lower_mark_eV": -7.2, "upper_mark_eV": -6.8}}, "states_at_the_fermi_level_per_eV_per_atom": 0.32, "mean_states_per_eV_per_atom_in_ranges_from_the_fermi_level": {"−1.5 to 0 eV": 0.73, "−0.3 to 0 eV": 0.34, "0 to 0.3 eV": 0.35, "0 to 1.5 eV": 0.51}, "shares_at_the_fermi_level_percent": {"Rh 4d": 41, "Y 4d": 33, "the rest": 26}, "states_at_the_fermi_level_per_eV_per_atom_of_its_element": {"Y 4d": 0.28, "Rh 4d": 0.27, "Zn 3d": 0.007}}, "ground_state": {"method": "r²SCAN", "program": "our DFT code", "energy_above_hull_meV_per_atom": 55, "magnetic_order": "none"}, "notes_on_the_results": {"notes": ["Within 1.5 eV of the Fermi level the density of states, per eV and atom and averaged over about 0.1 eV, is highest (1.65) at −1.20 eV. Within 1.5 eV of the Fermi level it is lowest (0.32) at +0.10 eV."]}, "run_times": {"this_property": ["Our DFT code, r²SCAN single point with density of states (8 atoms, 363 k-points, 2,000-point k-mesh for the density of states): 20 s on 16 vCPUs (Intel Xeon)."]}}